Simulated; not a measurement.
{"formula": "C14H20O2S", "space_group": "P1", "property": "spin–orbit splittings at the band edges", "method": {"name": "r²SCAN with spin–orbit coupling", "program": "dft", "known_error": "In our tests on 11 semiconductors with no atom heavier than tellurium, r²SCAN's split-off energies were typically 5% under the measured ones (in Carrier and Wei, arXiv:cond-mat/0403409), while its gaps are usually too narrow, and its spin splittings have had only one test against measurement (Sakano et al., arXiv:1205.3005)."}, "notes": ["The bands, and so the gap, were made self-consistent with spin–orbit coupling, with no atom moved.", "Coordinates of k are in the reciprocal axes of the conventional cell.", "The remaining notes are on the crystal's structure and ground state.", "In a crystal of molecules, the gap in r²SCAN+rVV10 was typically 35 to 45% narrower than by G₀W₀ in our tests."], "caution": "The crystal's structure or ground state is in some doubt; see the notes after the results.", "structure": {"cell": {"a": 5.255, "b": 8.873, "c": 14.431, "alpha": 79.42, "beta": 88.76, "gamma": 88.65}, "sites": [["C", "1a", 0, 0, 0], ["C", "1a", -0.0377, 0.2759, 0.5538], ["C", "1a", 0.0249, 0.1391, 0.137], ["C", "1a", 0.071, 0.7543, 0.4732], ["C", "1a", 0.0979, 0.7931, 0.5613], ["C", "1a", 0.253, 0.6583, 0.4417], ["C", "1a", 0.25, 0.3215, 0.791], ["C", "1a", 0.3238, 0.7745, 0.2585], ["C", "1a", 0.3036, 0.7349, 0.6171], ["C", "1a", 0.3471, 0.4861, 0.9114], ["C", "1a", 0.4193, 0.6404, 0.0397], ["C", "1a", 0.4167, 0.3418, 0.8726], ["C", "1a", 0.4462, 0.774, 0.1767], ["C", "1a", 0.4596, 0.5992, 0.4963], ["C", "1a", 0.5, 0.5009, 0.9976], ["C", "1a", 0.4839, 0.6385, 0.5847], ["C", "1a", 0.5306, 0.6372, 0.1363], ["C", "1a", 0.5574, 0.1065, 0.509], ["C", "1a", 0.5752, 0.1388, 0.5992], ["C", "1a", 0.7432, 0.1601, 0.4417], ["C", "1a", 0.8173, 0.2792, 0.2577], ["C", "1a", 0.7855, 0.813, 0.7917], ["C", "1a", 0.776, 0.2244, 0.6215], ["C", "1a", 0.8556, 0.9823, 0.9124], ["C", "1a", 0.9137, 0.1399, 0.0406], ["C", "1a", 0.94, 0.277, 0.1761], ["C", "1a", 0.9385, 0.8383, 0.8756], ["C", "1a", 0.9487, 0.2426, 0.4635], ["H", "1a", -0.0427, 0.8683, 0.5865], ["H", "1a", 0.0955, 0.2798, 0.4108], ["H", "1a", 0.1417, 0.845, 0.8565], ["H", "1a", 0.0489, 0.3266, 0.8117], ["H", "1a", 0.1191, 0.3425, 0.571], ["H", "1a", 0.2046, 0.0056, 0.9838], ["H", "1a", 0.1435, 0.4842, 0.9305], ["H", "1a", 0.2119, 0.6448, 0.0476], ["H", "1a", 0.2747, 0.879, 0.2846], ["H", "1a", 0.2805, 0.4118, 0.7295], ["H", "1a", 0.3585, 0.1336, 0.1926], ["H", "1a", 0.286, 0.2109, 0.7696], ["H", "1a", 0.3227, 0.7642, 0.6863], ["H", "1a", 0.3711, 0.5874, 0.8559], ["H", "1a", 0.3999, 0.2425, 0.9298], ["H", "1a", 0.4743, 0.3969, 0.0509], ["H", "1a", 0.3999, 0.0423, 0.49], ["H", "1a", 0.4745, 0.7467, -0.0071], ["H", "1a", 0.4953, 0.8847, 0.1345], ["H", "1a", 0.4702, 0.531, 0.1828], ["H", "1a", 0.4304, 0.0974, 0.6517], ["H", "1a", 0.5994, 0.5247, 0.4699], ["H", "1a", 0.6177, 0.3451, 0.8503], ["H", "1a", 0.6438, 0.5932, 0.6282], ["H", "1a", 0.5824, 0.8086, 0.8101], ["H", "1a", 0.7035, 0.5055, 0.9794], ["H", "1a", 0.6507, 0.9776, 0.9292], ["H", "1a", 0.706, 0.1425, 0.0482], ["H", "1a", 0.7671, 0.3843, 0.2829], ["H", "1a", 0.8103, 0.9068, 0.7317], ["H", "1a", 0.8638, 0.6349, 0.1919], ["H", "1a", 0.7876, 0.2507, 0.6917], ["H", "1a", 0.8401, 0.7057, 0.7689], ["H", "1a", 0.8804, 0.0835, 0.8568], ["H", "1a", 0.9205, 0.7396, 0.933], ["H", "1a", 0.9668, 0.2461, -0.007], ["H", "1a", 0.9889, 0.3871, 0.1331], ["H", "1a", 0.9097, 0.7954, 0.4293], ["H", "1a", 0.9731, 0.8965, 0.0536], ["H", "1a", 0.9657, 0.0334, 0.1842], ["O", "1a", 0.2956, 0.1409, 0.1284], ["O", "1a", 0.4271, 0.1018, 0.3152], ["O", "1a", 0.8015, 0.6383, 0.1279], ["O", "1a", 0.9281, 0.6079, 0.3148], ["S", "1a", 0.2131, 0.6035, 0.3297], ["S", "1a", 0.7118, 0.1074, 0.3286]], "relaxed_in": "r²SCAN+rVV10", "starting_structure": "a measured one from the Crystallography Open Database"}, "values": {"r²SCAN_gap_without_the_coupling_eV": 3.43, "r²SCAN_gap_with_the_coupling_eV": 3.43, "valence_top_at": "near k = (0.5, 0.53, 0.35)", "conduction_bottom_at": "near k = (0.5, 0.53, 0.35)", "valence_spin_splitting_meV": 0, "valence_spin_splitting_coefficient_α_eV_Å": "under 0.05", "conduction_spin_splitting_meV": 0, "conduction_spin_splitting_coefficient_α_eV_Å": "under 0.05"}, "ground_state": {"method": "r²SCAN+rVV10", "program": "dft", "energy_above_hull_meV_per_atom": 160, "magnetic_order": "none"}, "notes_on_the_results": {"notes": ["Without the coupling, neither edge is a threefold level that lies clear of the other bands, so no split-off energy is given.", "Spins at the valence edge: the band's two branches lie within 1 meV of each other. Near the zone-boundary point k = (0.5, 0.5, 0.5) they have no splitting that is linear in k, or one with a coefficient under 0.05 eV Å.", "Spins at the conduction edge: the band's two branches lie within 1 meV of each other. Near the zone-boundary point k = (0.5, 0.5, 0.5) they have no splitting that is linear in k, or one with a coefficient under 0.05 eV Å.", "The remaining notes are on the crystal's structure and ground state.", "The crystal's relaxation moved far from the starting structure.", "Its volume ends 10% smaller than in the measured structure from which it began. The calculation leaves out thermal and zero-point expansion."]}, "run_times": {"this_property": ["r²SCAN single point, 2 runs (74 atoms): 19 s (18 k-points) and 30 s (64 k-points) on 16 vCPUs.", "r²SCAN single point with band energies, 2 runs (74 atoms, 18 k-points): 42 s (bands at 24 k-points) and 2.2 min (bands at 80 k-points) on 16 vCPUs (Intel Xeon).", "r²SCAN+SOC single point with band energies (74 atoms, 18 k-points, with a search for the band edges over many further k-points): 1.8 min on 16 vCPUs (AMD EPYC).", "Together these used 89 vCPU-minutes."]}}